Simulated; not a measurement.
{"formula": "RuO2", "space_group": "Pa-3", "property": "magnetic moments under pressure", "method": {"name": "r²SCAN, from cells of slightly less and more volume with the shape and atoms relaxed, at 0 K", "program": "dft", "known_error": "In our tests of r²SCAN on three strongly magnetic metals, the net moment's fall with pressure was within 12% of the measured one in two of them, but three times too small in YFe₂, and in 29 crystals whose d ln m/d ln V was 1 or more, another meta-GGA found no magnetic order in half, and typically differed by a factor of two in the rest."}, "notes": ["The remaining notes are on the crystal's structure and ground state.", "A real form can lie above another if it is made at high pressure or temperature. DFT can also misrank two forms, as r²SCAN puts rutile above anatase, and hcp Co above bcc.", "Without a U, r²SCAN can turn an insulating oxide or halide with moments into a metal.", "r²SCAN can give a metal moments that are too large, or that the real one lacks, and can choose the wrong order."], "caution": "Some of these results are doubtful; see the notes after them.", "values": {"log_moment_slope_with_log_volume": null, "hydrostatic_bulk_modulus_GPa": 264}, "measured": ["Measured: bulk modulus 399 GPa (cubic Pa-3)."], "structure": {"cell": {"a": 4.848}, "sites": [["Ru", "4a", 0, 0, 0], ["O", "8c", 0.3503, 0.3503, 0.3503]], "relaxed_in": "r²SCAN", "starting_structure": "a calculated one from the Materials Project"}, "ground_state": {"method": "r²SCAN", "program": "dft", "energy_above_hull_meV_per_atom": 74, "magnetic_order": "antiferromagnetic"}, "notes_on_the_results": {"notes": ["With 2% less and more volume (steps of 0.02 in ln V), and the shape and atoms relaxed, in the same magnetic order, the pressure changes by +5.39 and −5.17 GPa, which is a bulk modulus of 264 GPa.", "The integral of the spin density's size, which is 0.28 μB per atom, changes by −31.52% when squeezed and by +18.15% when stretched. Those make no single slope, as where the spin state changes. The squeezed side alone gives a d ln m/d ln V of 15.76 and the stretched side 9.08, and neither counts as a result.", "The remaining notes are on the crystal's structure and ground state.", "The crystal lies 74 meV per atom above another structure of this formula, a measured one (COD 9007541) in space group P4_2/mnm.", "The ground state leaves out spin–orbit coupling, which is strong on Ru, and can change or remove the moments, and with them the order and any gap."]}, "run_times": {"this_property": ["r²SCAN relaxation in a fixed cell, 7 runs (12 atoms, 700 k-points, spin-polarised): from 62 s (3 steps) to 4.2 min (4 steps) on 16 vCPUs, summing to 15 min."]}}